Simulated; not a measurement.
{"formula": "ScTi2N3", "space_group": "Immm", "property": "dilute substitutional solute", "of": {"solute": "Cu"}, "method": {"name": "r²SCAN supercell, relaxed in a fixed cell and corrected for its strain", "program": "dft", "known_error": "In pure non-magnetic metals, plain r²SCAN missed 22 measured heats of solution by 0.13 eV on average and up to 0.5, 32 changes of volume by 0.6 Å³ and up to 3.8, with transition metals' the worst, and 18 bindings with a vacancy by 0.07 eV and up to 0.2, and all three heats at saturation were 0.3 to 0.7 eV too high; no compound was checked."}, "notes": ["One atom of Cu took the place of one of Ti or Sc or N in a supercell of 96 atoms that repeats every 10.6 Å, and the atoms were relaxed in the fixed cell. Each of four unlike sites was calculated.", "An element's sites are numbered in the order in which the structure lists them."], "values": {"replaces": "Ti", "heat_of_solution_from_its_element_eV": 1.8, "chemical_potential_of_the_replaced_atom_for_that_heat_from_its_element_eV": -2.86, "heat_of_solution_at_saturation_eV": 1.8, "change_of_volume_Å3_per_solute_atom": 1.5}, "structure": {"cell": {"a": 3.044, "b": 4.321, "c": 9.139}, "sites": [["Sc", "2a", 0, 0, 0], ["Ti", "4i", 0, 0, 0.3344], ["N", "2d", 0.5, 0, 0.5], ["N", "4j", 0.5, 0, 0.1728]], "relaxed_in": "r²SCAN", "starting_structure": "a calculated one from the Alexandria database"}, "ground_state": {"method": "r²SCAN", "program": "dft", "energy_above_hull_meV_per_atom": 18, "magnetic_order": "none"}, "notes_on_the_results": {"notes": ["Its heat of solution on Ti is 1.80 eV, counted from fcc Cu (space group Fm-3m). That is for the growth of the host that favours the solute most, with a chemical potential, counted from the element at 0 K, of −2.86 eV for Ti, in equilibrium with N₂ gas at 1000 K and 1 bar and solid TiN from the Materials Project. The heat would be 1.80 eV on Sc, 3.78 eV on N1 and 3.82 eV on N2, in the growth that favours each. So those differences needn't be site preferences. The Cu prefers the site of Ti to that of Sc by under 0.01 eV where the host is grown poorest in Ti or Sc or N. None of the compounds of Cu that were calculated would form first in that growth, so the heat at saturation is the same. The higher the heat at saturation, the less dissolves.", "With the Cu on Ti, relaxing moves the nearest atoms: 6 N by 0.10 Å outwards on average. The Cu ends 0.17 Å off the site, and as nearest neighbours has 6 N at 2.08 to 2.38 Å. By the cell's stress and the host's bulk modulus, each atom of Cu would swell the crystal by 1.5 Å³, or 15% of a mean atom's volume. The Cu has next to no moment.", "On Sc the Cu would change the volume by −2.3 Å³, and has 6 N at 2.17 to 2.24 Å. On N1 it would change the volume by +10.5 Å³, and has 2 Sc at 2.31 Å and 4 Ti at 2.32 Å. On N2 it would change the volume by +10.2 Å³, and has 4 Ti at 2.27 to 2.34 Å and 2 Sc at 2.38 Å.", "No site between the atoms was calculated. Each cell was relaxed again after the Cu had been pushed 0.3 Å off its place, so that no symmetry could hold it. That gained no more than 0.02 eV. A lower form may still have been missed. Zero-point motion and the entropy of vibrations are left out."]}, "run_times": {"this_property": ["Choice of a supercell: 3 s on 16 vCPUs (AMD EPYC).", "r²SCAN single point, 5 runs: from 61 s (6 atoms, 3,072 k-points) to 8.3 min (96 atoms, 3×3×3 k-mesh, spin-polarised) on 4 vCPUs, summing to 14 min.", "r²SCAN single point, 5 runs: from 16 s (6 atoms, 3,072 k-points) to 2.1 min (96 atoms, 192 k-points) on 16 vCPUs (AMD EPYC), summing to 5.7 min.", "r²SCAN single point (96 atoms, 192 k-points): 7 s on one H100 GPU.", "r²SCAN relaxation in a fixed cell, 5 runs (96 atoms, 3×3×3 k-mesh): from 5 s (4 steps) to 7 s (5 steps) on one H100 GPU, summing to 29 s.", "r²SCAN relaxation in a fixed cell, 7 runs (96 atoms, 3×3×3 k-mesh): from 35 s (4 steps) to 2.8 min (6 steps) on 16 vCPUs, summing to 11 min.", "Together these used 5.5 vCPU-hours and 36 s of an H100.", "Its runs, timed or not, include those on the perfect crystal, but not any shared ones behind its elements' energies and its competing phases."]}}